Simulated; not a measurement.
{"formula": "Tb", "space_group": "P6_3/mmc", "property": "plasma frequency and Fermi velocity", "method": {"name": "r²SCAN", "program": "Our DFT code and BoltzTraP2 26.3.1", "known_error": "In our tests on 28 metals, its plasma frequencies missed the measured ones by 13% in the median and were mostly too high, most of all in the magnets Fe and FeSn, at 1.7 and 2.6 times the measured."}, "notes": ["BoltzTraP2 interpolated the bands from 362 irreducible k-points. The sums over the Fermi surface are at 300 K, without spin–orbit coupling. The plasma frequency is Drude's, unscreened. All electrons are taken to have one mean free path λ, which isn't calculated. Correlations that make electrons heavier are left out.", "These are the figures of the magnetic order that is given, and can change much with that order.", "The remaining notes are on the crystal's structure and ground state.", "Tb is calculated as trivalent, with its 4f electrons held in the core, so their moment and levels are left out. Its PAW file is pslibrary's, regenerated with an added f projector that was set by agreement with VASP.", "r²SCAN can give a metal moments that are too large, or that the real one lacks, and can choose the wrong order."], "caution": "The crystal's structure or ground state is in some doubt; see the notes after the results.", "values": {"plasma_frequency_eV": 2.8, "rms_fermi_velocity_1e5_m_per_s": 3.15, "resistivity_times_mean_free_path_1e-16_ohm_m2": 21.2, "lowest_plasma_frequency_eV": 1.49, "highest_plasma_frequency_eV": 3.27, "resistivity_times_mean_free_path_along_best_axis_1e-16_ohm_m2": 16.4, "resistivity_times_mean_free_path_along_worst_axis_1e-16_ohm_m2": 51.8}, "structure": {"cell": {"a": 3.59, "c": 17.384}, "sites": [["Tb", "2b", 0, 0, 0.25], ["Tb", "4f", "1/3", "2/3", 0.0839]], "relaxed_in": "r²SCAN", "starting_structure": "a calculated one from the Materials Project"}, "ground_state": {"method": "r²SCAN", "program": "our DFT code", "energy_above_hull_meV_per_atom": 0, "magnetic_order_without_4f_moments": "antiferromagnetic"}, "notes_on_the_results": {"notes": ["The plasma frequency is 3.27 eV in the ab plane and 1.49 along c, with a root mean square of 2.80. On their own k-mesh, these sums have 0.98 states per eV and atom at the Fermi level.", "The resistivity times λ is 16.4 × 10⁻¹⁶ Ω m² in the ab plane and 51.8 along c, with a harmonic mean of 21.2.", "The remaining notes are on the crystal's structure and ground state.", "In its magnetic order, a distortion shifts atoms by up to 0.01 Å, which is averaged out in the structure that is given."]}, "run_times": {"this_property": ["Our DFT code, r²SCAN single point with band energies, 7 runs (12 atoms, 392 k-points, spin-polarised): from 37 s (bands at 27 k-points) to 86 s (bands at 320 k-points) on 16 vCPUs (AMD EPYC), summing to 6.9 min.", "BoltzTraP2, band interpolation and Boltzmann transport, 4 runs (12 atoms, 26 bands): from 4 s (27 irreducible k-points) to 5 s (362 irreducible k-points) on 4 vCPUs (Intel Xeon), summing to 17 s.", "Together these used 1.9 vCPU-hours."]}}